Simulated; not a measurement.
{"formula": "Ca3Pt4Ge4", "space_group": "Immm", "property": "electric field gradients and quadrupole couplings", "method": {"name": "r²SCAN", "program": "dft", "known_error": "These runs use's own PAW data, which differ from the ground state's."}, "notes": ["The gradients are for atoms at rest. Vzz is the tensor's principal value of largest size. A coupling is the size of eQVzz/h, for the isotope's tabulated quadrupole moment Q (Stone, IAEA, INDC(NDS)-0833, 2021). A site's number counts its element's sites in the structure's order.", "Spin–orbit coupling is left out, which can move the gradients at and beside Pt. In our tests it moved some heavy elements' by next to nothing, and Bi's in Bi₂Se₃ by over half."], "caution": "Some of these results are doubtful; see the notes after them.", "structure": {"cell": {"a": 4.248, "b": 4.242, "c": 24.767}, "sites": [["Ca", "2a", 0, 0, 0], ["Ca", "4j", 0.5, 0, 0.3556], ["Pt", "4i", 0, 0, 0.2474], ["Pt", "4j", 0.5, 0, 0.0975], ["Ge", "4i", 0, 0, 0.4511], ["Ge", "4j", 0.5, 0, 0.1952]], "relaxed_in": "r²SCAN", "starting_structure": "a calculated one from the Alexandria database"}, "values": {"sites": {"Ca1": {"Vzz_1e21_V_per_m2": 1.35, "asymmetry": 0.13, "isotope": "43Ca", "quadrupole_coupling_size_MHz": 1.33, "highest_NQR_line_MHz": 0.285}, "Ca2": {"Vzz_1e21_V_per_m2": 0.57, "asymmetry": 0.25, "isotope": "43Ca", "quadrupole_coupling_size_MHz": 0.559, "highest_NQR_line_MHz": 0.119}, "Pt1": {"Vzz_1e21_V_per_m2": 8.1, "asymmetry": 0.04, "Vzz_axis": "along c"}, "Pt2": {"Vzz_1e21_V_per_m2": 31.9, "asymmetry": 0.18, "Vzz_axis": "along a"}, "Ge1": {"Vzz_1e21_V_per_m2": -5.9, "asymmetry": 0.43, "isotope": "73Ge", "quadrupole_coupling_size_MHz": 28.0, "highest_NQR_line_MHz": 4.59}, "Ge2": {"Vzz_1e21_V_per_m2": 4.52, "asymmetry": 0.89, "isotope": "73Ge", "quadrupole_coupling_size_MHz": 21.4, "highest_NQR_line_MHz": 3.33}}}, "ground_state": {"method": "r²SCAN", "program": "dft", "energy_above_hull_meV_per_atom": 15, "magnetic_order": "none"}, "notes_on_the_results": {"notes": ["At Pt1, a coarser mesh of k-points changes the gradient by 7%.", "By Löwdin's projections in the DFT code, Pt1's d orbitals hold 9.02 electrons, and dxy + dx²−y² − (dxz + dyz)/2 − dz² is −0.06, with z along the axis of Vzz; Pt2's d orbitals hold 9.09 electrons, and dxy + dx²−y² − (dxz + dyz)/2 − dz² is −0.17, with z along the axis of Vzz. These counts move charge from anions to cations, so they compare only between sites with like neighbours, and to about 0.03 electron. A positive imbalance makes Vzz more positive, but uneven p orbitals, which aren't counted, often outweigh it.", "The gradient at Pt1 and Pt2 is what is left of large parts that cancel.", "At Ca1, Ca2, Ge1 and Ge2, a coarser mesh of k-points may change the gradient by up to a quarter, or by 0.04 × 10²¹ V/m² where it is small.", "We haven't compared a gradient at Pt1 and Pt2 with measurement, so the known error doesn't cover it.", "Where the asymmetry is near 1, Vzz's sign and axis say little."]}, "run_times": {"this_property": ["r²SCAN single point with electric field gradients (11 atoms, 880 k-points): 2.3 min on 4 vCPUs (Intel Xeon).", "r²SCAN single point with electric field gradients on a coarser k-mesh as a check (11 atoms, 400 k-points): 52 s on 4 vCPUs (Intel Xeon).", "r²SCAN single point (11 atoms, 400 k-points): 43 s on 4 vCPUs (AMD EPYC).", "Together these used 15 vCPU-minutes."]}}